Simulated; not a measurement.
{"formula": "PaFeSi", "space_group": "Cmcm", "property": "Mössbauer parameters", "of": {"nucleus": "57Fe"}, "method": {"name": "r²SCAN", "program": "dft", "known_error": "In our tests its isomer shifts missed 37 measured ones by 0.07 mm/s on average, and its splittings were typically a quarter off, but far more in FeSi, FeP and FeSe and where d orbitals are nearly degenerate."}, "notes": ["The parameters are for atoms at rest. Velocities are for the γ ray of 14.41 keV. The splitting has the sign of eQVzz, for the excited level's tabulated quadrupole moment Q of +160 mb (Stone, IAEA, INDC(NDS)-0833, 2021).", "The isomer shift is against α-iron, at room temperature, from the density at the nucleus by a straight line that is fitted to the measured shifts of 37 sites.", "Spin–orbit coupling is left out, which can move the gradients at and beside Pa. In our tests it moved some heavy elements' by next to nothing, and Bi's in Bi₂Se₃ by over half.", "The remaining notes are on the crystal's structure and ground state.", "Few compounds of Pa have been made, so a missing competing phase is likelier than usual.", "DFT can miss strong correlation in the 5f bands of protactinium, so the real states at the Fermi level may be quite different."], "structure": {"cell": {"a": 4.4, "b": 6.325, "c": 7.414}, "sites": [["Pa", "4a", 0, 0, 0], ["Fe", "4c", 0, 0.2461, 0.25], ["Si", "4c", 0, 0.6195, 0.25]], "relaxed_in": "r²SCAN", "starting_structure": "a calculated one from the Alexandria database"}, "values": {"sites": {"Fe": {"isomer_shift_mm_per_s": -0.2, "quadrupole_splitting_mm_per_s": 1.44, "Vzz_1e21_V_per_m2": 8.6, "asymmetry": 0.12, "Vzz_axis": "along c"}}}, "ground_state": {"method": "r²SCAN", "program": "dft", "energy_above_hull_meV_per_atom": 0, "magnetic_order": "none"}, "notes_on_the_results": {"notes": ["By Löwdin's projections, Fe's d orbitals hold 6.97 electrons, and dxy + dx²−y² − (dxz + dyz)/2 − dz² is 0.00, with z along the axis of Vzz. These counts move charge from anions to cations, so they compare only between sites with like neighbours, and to about 0.03 electron. A positive imbalance makes Vzz more positive, but uneven p orbitals, which aren't counted, often outweigh it."]}, "run_times": {"this_property": ["r²SCAN single point with electric field gradients, 2 runs (6 atoms): 23 s (2,016 k-points) and 49 s (4,356 k-points) on 16 vCPUs (Intel Xeon).", "r²SCAN single point (6 atoms, 864 k-points): 59 s on 4 vCPUs (Intel Xeon).", "Together these used 23 vCPU-minutes."]}}